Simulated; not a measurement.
{"formula": "CeCu4Al8", "space_group": "I4/mmm", "property": "a calculation that gave no result", "of": {"calculation": "magnetocrystalline anisotropy", "settings": {"functional": "r2SCAN", "self-consistent": false}}, "method": {"name": "magnetocrystalline anisotropy, for the crystal as relaxed in r²SCAN", "program": "dft"}, "notes": ["The remaining notes are on the crystal's structure and ground state.", "r²SCAN leaves the 4f electron of trivalent Ce at the Fermi level, which can make an insulator a metal. A partly filled 4f shell has several states in r²SCAN, and a calculation can end in one that is up to 0.1 eV per atom above the lowest.", "r²SCAN can give a metal moments that are too large, or that the real one lacks, and can choose the wrong order."], "caution": "The crystal's structure or ground state is in some doubt; see the notes after the results.", "structure": {"cell": {"a": 8.811, "c": 5.119}, "sites": [["Ce", "2a", 0, 0, 0], ["Cu", "8f", 0.25, 0.25, 0.25], ["Al", "8i", 0.3487, 0, 0], ["Al", "8j", 0.2785, 0.5, 0]], "relaxed_in": "r²SCAN", "starting_structure": "a calculated one from the Materials Project"}, "ground_state": {"method": "r²SCAN", "program": "dft", "energy_above_hull_meV_per_atom": 0, "magnetic_order": "antiferromagnetic", "kind_of_order_is_decided_in_this_method": false}, "notes_on_the_results": {"notes": ["The anisotropy is not settled, since the spins' response to spin–orbit coupling could not be solved.", "The remaining notes are on the crystal's structure and ground state.", "The magnetic order is undecided, since the lowest states are too close to rank with confidence."]}, "run_times": {"this_calculation": ["r²SCAN single point with force-theorem magnetic anisotropy, stopped by an error (26 atoms, 108 k-points, spin-polarised): 80 s on 16 vCPUs (AMD EPYC)."]}}